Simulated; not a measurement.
{"formula": "KIrH2Cl8", "space_group": "P-1", "property": "Bader charges", "method": {"name": "r²SCAN+rVV10, with Bader's analysis of the density", "program": "our DFT code", "known_error": "In our tests on over 100 crystals, our DFT code's and VASP's mean charges of an element differed by 0.01 e in the median, and by about 0.3 e at most, in perchlorates, where our DFT code's match a calculation with all the electrons."}, "notes": ["Sites are numbered by element in the order of the structure's list, and are given only where an element's atoms differ by 0.05 e or more.", "A Bader charge is not an oxidation state: in a salt it's usually smaller, and in an alloy it also counts how the atoms share the space.", "Our own script averages the atoms' charges, and gives any maximum of the density on a bond between two like atoms of a non-metal or metalloid to those atoms.", "The values leave out spin–orbit coupling.", "The remaining notes are on the crystal's structure and ground state.", "Without a U, the gap in r²SCAN+rVV10 of a compound with moments on an open d shell can be several times too narrow.", "The magnetic orders were compared without spin–orbit coupling, which is strong on Ir, and can change which is lowest.", "r²SCAN+rVV10 can choose the wrong magnetic order, or give one to a crystal that really has none."], "caution": "The crystal's structure or ground state is in some doubt; see the notes after the results.", "structure": {"cell": {"a": 5.903, "b": 6.157, "c": 7.777, "alpha": 73.21, "beta": 80.48, "gamma": 82.06}, "sites": [["K", "1a", 0, 0, 0], ["Ir", "1g", 0, 0.5, 0.5], ["H", "2i", 0.3815, 0.1721, 0.2818], ["Cl", "2i", 0.0991, 0.5302, 0.7672], ["Cl", "2i", 0.3242, 0.6608, 0.3454], ["Cl", "2i", 0.202, 0.1401, 0.5523], ["Cl", "2i", 0.4528, 0.2124, 0.1081]], "relaxed_in": "r²SCAN+rVV10", "starting_structure": "a calculated one from the Alexandria database"}, "values": {"mean_charges_e": {"K": 0.89, "Ir": 1.38, "H": 0.37, "Cl": -0.38}, "charges_of_unlike_sites_e": {"Cl1": -0.4, "Cl2": -0.32, "Cl3": -0.4, "Cl4": -0.39}, "mean_basin_volumes_Å3": {"K": 22.1, "Ir": 13.4, "H": 3.4, "Cl": 27.9}}, "ground_state": {"method": "r²SCAN+rVV10", "program": "our DFT code", "energy_above_hull_meV_per_atom": 18, "magnetic_order": "antiferromagnetic"}, "notes_on_the_results": {"notes": ["The remaining notes are on the crystal's structure and ground state.", "The crystal's relaxation moved far from the starting structure.", "The crystal's strongest bonds, judged by their lengths, formed chains before its relaxation, and now form a three-dimensional network.", "By the formula's charges, its Ir has four 5d electrons, and in an octahedron spin–orbit coupling usually leaves such an ion with no moment (J = 0). So the real crystal may well have no moments on Ir, and no order of them. In our tests K₂OsBr₆ and Ba₂YIrO₆ kept their moments even with the coupling, though both are really non-magnetic (Warzanowski et al., doi:10.1103/PhysRevB.108.125120, 2023; and Hammerath et al., arXiv:1707.06027, 2017)."]}, "run_times": {"this_property": ["Our DFT code, r²SCAN+rVV10 single point with Bader charges (24 atoms, 192 k-points, spin-polarised): 74 s on 16 vCPUs (AMD EPYC)."]}}